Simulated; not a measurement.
{"formula": "Ca2Mg2PuN4", "space_group": "C2/m", "property": "orbital make-up of the electronic states", "method": {"name": "r²SCAN, with Löwdin's projections of the states", "program": "our DFT code", "known_error": "In our tests on 61 crystals, our DFT code and VASP agreed within 0.05 eV on a centre and 1 point on a share nine times in ten, but another choice of orbitals often changes a share by 10 to 60% of itself, and typically moves a centre by 0.1 eV, or by 0.3 for an early metal's d and 0.7 for a metal's p."}, "notes": ["Our DFT code projects the states on free atoms' orbitals, made orthogonal by Löwdin's method, and our own script averages over energy, so counts and shares are approximate.", "A shell's centre is the mean energy of the middle 80% of its filled states, over all its element's atoms, and its marks are the means around their 10% and 90% points. Its count includes its share of the bonds, so a formally empty shell has one too.", "What a shell has below the lowest energy that is counted, as in the 2s bands of N, O and F, is left out, so its count can be short.", "Energies are from the valence-band top, and states are counted down to −12 eV. A shell may have gaps between its marks, so its centre is a mean and needn't be a level. Weight in a distant band can pull a mark far out, and the centre too.", "In reality the 5f states of Pu are much changed by spin–orbit coupling and by correlation, which are left out, so their figures are only a rough guide.", "The shares of the highest filled and the lowest empty state are means over any states that are degenerate with them. Those within 0.3 eV can differ, since a flatter band nearby can outweigh that state.", "The rest of the states lies in shells that aren't named, such as most elements' outer s, or in no orbital, as between the atoms. At the lowest empty state it is so large that the named shells are a poor description. Most metals' empty p shells aren't projected on, so their neighbours' counts and shares take in part of that weight.", "The empty d shell of Ca is projected on for the shares, and not for the counts.", "The d shells of Ca and Pu are wide enough to take in part of the neighbours' states, so their weight in the filled states can be too high.", "The remaining notes are on the crystal's structure and ground state.", "A partly filled 5f shell has several states in r²SCAN, and a calculation can end in one that is up to 0.1 eV per atom above the lowest, with another gap and another ranking of the magnetic orders.", "r²SCAN puts the filled 5f levels of plutonium too high and the empty ones too low, so the real gap may be much wider than r²SCAN's.", "The ground state's two gaps alone don't show whether spin–orbit coupling has inverted the bands.", "With spin–orbit coupling a gap in r²SCAN is usually too narrow, unless the bands are inverted, so it needn't be nearer the real one than the gap without.", "r²SCAN can choose the wrong magnetic order, or give one to a crystal that really has none."], "caution": "The crystal's structure or ground state is in some doubt; see the notes after the results.", "values": {"filled_shells": {"Pu 6d": {"electrons_per_atom": 1.8, "centre_eV": -3.03, "lower_mark_eV": -4.3, "upper_mark_eV": -1.7}, "Pu 5f": {"electrons_per_atom": 4.9, "centre_eV": -1.1, "lower_mark_eV": -2.6, "upper_mark_eV": -0.2}, "N 2p": {"electrons_per_atom": 4.5, "centre_eV": -2.31, "lower_mark_eV": -3.8, "upper_mark_eV": -1.2}}, "shares_within_0.3_eV_of_the_valence_band_top_percent": {"Pu 5f": 66, "N 2p": 24, "Ca 3d": 4, "Pu 6d": 1, "the rest": 4}, "shares_within_0.3_eV_of_the_conduction_band_bottom_percent": {"Pu 5f": 36, "Ca 3d": 19, "N 2p": 7, "Pu 6d": 1, "the rest": 37}, "shares_of_the_highest_filled_state_percent": {"Pu 5f": 57, "N 2p": 38, "Ca 3d": 2, "the rest": 3}, "shares_of_the_lowest_empty_state_percent": {"Ca 3d": 25, "N 2p": 8, "Pu 6d": 2, "the rest": 64}}, "structure": {"cell": {"a": 11.598, "b": 3.483, "c": 8.46, "beta": 127.02}, "sites": [["Ca", "4i", 0.1811, 0, 0.79], ["Mg", "4i", 0.3587, 0, 0.6275], ["Pu", "2a", 0, 0, 0], ["N", "4i", 0.2238, 0, 0.3156], ["N", "4i", 0.4251, 0, 0.1131]], "relaxed_in": "r²SCAN", "starting_structure": "a calculated one from the Alexandria database"}, "ground_state": {"method": "r²SCAN", "program": "our DFT code", "energy_above_hull_meV_per_atom": 29, "magnetic_order": "antiferromagnetic"}, "notes_on_the_results": {"notes": ["The remaining notes are on the crystal's structure and ground state.", "The ground state's moments on plutonium are the spins alone, without the orbital moments that spin–orbit coupling brings. The real moments on plutonium, and their order, may be quite different, or they may vanish."]}, "run_times": {"this_property": ["Our DFT code, r²SCAN single point with density of states, 2 runs (18 atoms, 5×5×5 k-mesh, 720-point k-mesh for the density of states, spin-polarised): 1.8 to 1.9 min each on 16 vCPUs (Intel Xeon).", "Of these, the runs added for the analysis of the shells (methods run: r²SCAN) used 30 vCPU-minutes.", "Of these, the runs added for the analysis of the band edges (methods run: r²SCAN) used 29 vCPU-minutes.", "A calculation may also rest on runs that weren't added for it."]}}